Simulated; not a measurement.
{"formula": "GdCrON", "space_group": "Pca2_1", "property": "refractive index and optical absorption", "method": {"name": "r²SCAN by independent particles, moved to HSE06's gap, without excitons, local fields, phonons or spin–orbit coupling", "program": "dft", "known_error": "We have no test on magnets, and in our tests on 54 other crystals with direct gaps over 1.2 eV, it missed the refractive index measured below the gap by 3% on average."}, "notes": ["In a magnet one shift for all transitions is crude, and those within an ion's own shell, which colour many such crystals, are missing. r²SCAN misplaces the f levels of Gd, so the transitions from or to them are unreliable.", "The onsets share the error of HSE06's gap. In our tests on 44 magnetic insulators of 3d metals, HSE06 missed the measured gap, mostly an edge of absorption, by 0.7 eV on average, and was usually too wide.", "Coordinates of k are in the reciprocal axes of the conventional cell.", "The remaining notes are on the crystal's structure and ground state.", "r²SCAN can choose the wrong magnetic order, or give one to a crystal that really has none."], "caution": "The crystal's structure or ground state is in some doubt; see the notes after the results.", "values": {"refractive_index_at_long_wavelengths": 3.05, "electronic_permittivity": 9.29, "refractive_index_at_589_nm": 4.34, "refractive_index_at_589_nm_by_polarisation": {"along a": 3.85, "along b": 4.15, "along c": 4.97}, "birefringence_at_long_wavelengths": 0.392, "birefringence_at_589_nm": 1.116, "abbe_number": null, "onset_of_direct_absorption_at_1_per_μm_eV": 1.79, "onset_above_band_gap_eV": 0.19, "onset_of_direct_absorption_at_10_per_μm_eV": 2.02, "direct_absorption_at_589_nm_per_μm": 21, "efficiency_of_an_ideal_solar_cell_0.5_μm_thick_by_direct_absorption_percent": 23.4}, "structure": {"cell": {"a": 6.259, "b": 6.461, "c": 5.313}, "sites": [["Gd", "4a", 0.0853, 0.2013, 0], ["Cr", "4a", 0.128, 0.6387, -0.0014], ["O", "4a", 0.0669, 0.116, 0.5848], ["N", "4a", 0.1249, 0.4961, 0.3279]], "relaxed_in": "r²SCAN", "starting_structure": "a calculated one from the Open Quantum Materials Database"}, "ground_state": {"method": "r²SCAN", "program": "dft", "energy_above_hull_meV_per_atom": 364, "magnetic_order": "antiferromagnetic"}, "notes_on_the_results": {"notes": ["Every transition is moved up by 0.83 eV, which makes the least direct gap 1.78 eV, as in HSE06. The band gap in HSE06 is 1.60 eV, and without phonons nothing is absorbed between the two.", "The transition across r²SCAN's least direct gap, at the zone-boundary point k = (0.5, 0.5, 0), is weak: its Kane energy 2|p|²/m is 0.28 eV, as a mean over polarisations (0.85 along a, 0.00 along b and 0.00 along c). No transition at that point up to 3.0 eV higher has a mean Kane energy of 1 eV.", "Some polarisation reaches 1 per μm at 1.78 eV, and at 1.97 eV all of them do, a spread of 0.20 eV. By axis, it is first reached at 1.78 eV along a, 1.97 eV along b and 1.97 eV along c.", "Up to 9 eV, the mean ε₂, smoothed by 0.1 eV, has a peak of 12 at 2.5 eV.", "Light of 589 nm lies above the direct gap, so the index there is the real part of a complex one, which we haven't tested and which can change fast with the wavelength. The mean index doesn't rise from 656 nm to 486, where it is 3.92 and 3.45, so it has no Abbe number.", "Sunlight (AM1.5G) offers 25.4 mA/cm² above the band gap of 1.60 eV, of which a film 500 nm thick on a mirror, with no reflection at its front, absorbs 19.6 by direct transitions. With only the radiative loss of a perfect absorber with that gap, a film's efficiency would be 23.4%.", "The remaining notes are on the crystal's structure and ground state.", "Without a U, the gap in r²SCAN of a compound with moments on an open d shell can be several times too narrow."]}, "run_times": {"this_property": ["HSE06 single point with band energies (16 atoms, 36 k-points, bands at 9 k-points, spin-polarised): 1.8 min on 16 vCPUs (Intel Xeon).", "r²SCAN single point with independent-particle optics (16 atoms, 180 k-points, 90-point k-mesh for the optics, 202 bands, k·p interpolation between the k-points, spin-polarised): 91 s on 16 vCPUs (Intel Xeon).", "r²SCAN single point with independent-particle optics (16 atoms, 180 k-points, 1 k-point for the optics, 89 empty bands, spin-polarised): 2.2 min on 16 vCPUs (Intel Xeon).", "Together these used 88 vCPU-minutes."]}}